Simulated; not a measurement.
{"formula": "BaSrAs4", "space_group": "Pm", "property": "plasma frequency and Fermi velocity", "method": {"name": "r²SCAN+rVV10", "program": "The DFT code and BoltzTraP2 26.3.1", "known_error": "In our tests on 28 metals, its plasma frequencies missed the measured ones by 13% in the median and were mostly too high, most of all in the magnets Fe and FeSn, at 1.7 and 2.6 times the measured."}, "notes": ["BoltzTraP2 interpolated the bands from 7230 irreducible k-points. The sums over the Fermi surface are at 300 K, without spin–orbit coupling. The plasma frequency is Drude's, unscreened. All electrons are taken to have one mean free path λ, which isn't calculated. Correlations that make electrons heavier are left out."], "caution": "Some of these results are doubtful; see the notes after them.", "values": {"plasma_frequency_eV": 0.64, "rms_fermi_velocity_1e5_m_per_s": 2.85, "resistivity_times_mean_free_path_1e-16_ohm_m2": 380, "lowest_plasma_frequency_eV": 0.51, "highest_plasma_frequency_eV": 0.79, "resistivity_times_mean_free_path_along_best_axis_1e-16_ohm_m2": 289, "resistivity_times_mean_free_path_along_worst_axis_1e-16_ohm_m2": 506}, "structure": {"cell": {"a": 4.727, "b": 3.887, "c": 8.944, "beta": 98.73}, "sites": [["Ba", "1a", 0, 0, 0], ["Sr", "1b", 0.194, 0.5, 0.4472], ["As", "1a", 0.4349, 0, 0.7348], ["As", "1a", 0.6603, 0, 0.3326], ["As", "1b", 0.5467, 0.5, 0.1527], ["As", "1b", 0.7519, 0.5, 0.6924]], "relaxed_in": "r²SCAN+rVV10", "starting_structure": "a calculated one from the Open Quantum Materials Database"}, "ground_state": {"method": "r²SCAN+rVV10", "program": "dft", "energy_above_hull_meV_per_atom": 35, "magnetic_order": "none"}, "notes_on_the_results": {"notes": ["The plasma frequency is 0.79 eV along b, 0.58 at 26° from a and 0.51 at 6° from [101], with a root mean square of 0.64. On their own k-mesh, these sums have 0.052 states per eV and atom at the Fermi level.", "The resistivity times λ is 289 × 10⁻¹⁶ Ω m² along b, 406 at 11° from a and 506 at 11° from the normal to the ab plane, with a harmonic mean of 380.", "In this method it has few carriers, whose number rests on a slight overlap of the bands, so these figures are only rough.", "The remaining notes are on the crystal's structure and ground state.", "The ground state's bands, in r²SCAN+rVV10, touch or overlap only slightly, and that functional can close a real gap."]}, "run_times": {"this_property": ["r²SCAN+rVV10 single point with band energies, 11 runs (6 atoms, 280 k-points): from 13 s (bands at 320 k-points) to 61 s (bands at 2,410 k-points) on 16 vCPUs (AMD EPYC), summing to 5.9 min.", "BoltzTraP2, band interpolation and Boltzmann transport, 4 runs (6 atoms): from 3 s (4 bands, 143 irreducible k-points) to 41 s (4 bands, 2,632 irreducible k-points) on 4 vCPUs (AMD EPYC), summing to 53 s.", "BoltzTraP2, band interpolation and Boltzmann transport (6 atoms, 4 bands, 7,230 irreducible k-points): 2.0 min on 32 vCPUs (AMD EPYC).", "Together these used 2.7 vCPU-hours."]}}